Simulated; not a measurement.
{"formula": "Sc2OSe2", "space_group": "Ibam", "property": "refractive index and optical absorption", "method": {"name": "r²SCAN by independent particles, moved to HSE06's gap, without excitons, local fields, phonons or spin–orbit coupling", "program": "dft", "known_error": "In our tests on 54 crystals with direct gaps over 1.2 eV, it missed the refractive index measured below the gap by 3% on average, while Abbe numbers were about a quarter too high, and absorption near the edge was often only half the measured."}, "notes": ["Coordinates of k are in the reciprocal axes of the conventional cell."], "caution": "The crystal's structure or ground state is in some doubt; see the notes after the results.", "structure": {"cell": {"a": 6.637, "b": 10.101, "c": 5.421}, "sites": [["Sc", "8j", 0.2045, 0.0918, 0], ["O", "4a", 0, 0, 0.25], ["Se", "8j", 0.1311, 0.3522, 0]], "relaxed_in": "r²SCAN", "starting_structure": "a calculated one from the Alexandria database"}, "values": {"refractive_index_at_long_wavelengths": 2.9, "electronic_permittivity": 8.42, "refractive_index_at_589_nm": 3.34, "refractive_index_at_589_nm_by_polarisation": {"along a": 3.04, "along b": 3.7, "along c": 3.32}, "birefringence_at_long_wavelengths": 0.341, "birefringence_at_589_nm": 0.662, "abbe_number": null, "onset_of_direct_absorption_at_1_per_μm_eV": 1.89, "onset_above_band_gap_eV": 1.32, "onset_of_direct_absorption_at_10_per_μm_eV": 2.71, "direct_absorption_at_589_nm_per_μm": 7.2, "efficiency_of_an_ideal_solar_cell_0.5_μm_thick_by_direct_absorption_percent": 4.3}, "ground_state": {"method": "r²SCAN", "program": "dft", "energy_above_hull_meV_per_atom": 118, "magnetic_order": "none"}, "notes_on_the_results": {"notes": ["Every transition is moved up by 0.55 eV, which makes the least direct gap 1.84 eV, as in HSE06. The band gap in HSE06 is 0.57 eV, and without phonons nothing is absorbed between the two.", "The transition across r²SCAN's least direct gap, at the zone-boundary point k = (0, 1, 0), is forbidden or nearly so: its Kane energy 2|p|²/m is under 0.01 eV. The first transition at that point whose mean Kane energy is 1 eV or more lies 1.36 eV higher.", "Some polarisation reaches 1 per μm at 1.87 eV, and at 2.42 eV all of them do, a spread of 0.55 eV. By axis, it is first reached at 2.42 eV along a, 1.87 eV along b and 2.28 eV along c.", "Up to 9 eV, the mean ε₂, smoothed by 0.1 eV, has a peak of 12 at 5.3 eV.", "Light of 589 nm lies above the direct gap, so the index there is the real part of a complex one, which we haven't tested and which can change fast with the wavelength. The mean index doesn't rise from 656 nm to 486, where it is 3.41 and 3.40, so it has no Abbe number.", "Sunlight (AM1.5G) offers 63.9 mA/cm² above the band gap of 0.57 eV, of which a film 500 nm thick on a mirror, with no reflection at its front, absorbs 17.4 by direct transitions. With only the radiative loss of a perfect absorber with that gap, a film's efficiency would be 4.3%. With so indirect a gap a real film also absorbs with a phonon's help, as silicon does, and could be far more efficient.", "The onsets share the error of HSE06's gap. In our tests on 27 semiconductors to which it gave under 1 eV, HSE06 missed the measured gap by 0.2 eV on average.", "The remaining notes are on the crystal's structure and ground state.", "Another structure of this formula, one from Alexandria in space group C2/m, lies 73 meV per atom below the crystal.", "In r²SCAN, a gap as narrow as this crystal's is often half the real one, or less."]}, "run_times": {"this_property": ["HSE06 single point with band energies (10 atoms, 75 k-points, bands at 1 k-point): 22 s on 16 vCPUs (Intel Xeon).", "r²SCAN single point with independent-particle optics (10 atoms, 192 k-points, 96-point k-mesh for the optics, 117 bands, k·p interpolation between the k-points): 62 s on 4 vCPUs (Intel Xeon).", "r²SCAN single point with independent-particle optics (10 atoms, 192 k-points, 1 k-point for the optics, 35 empty bands): 18 s on 4 vCPUs (Intel Xeon).", "Together these used 11 vCPU-minutes."]}}